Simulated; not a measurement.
{"material": "amorphous Si₆₇H₂₅C₈ at 2.216 g/cm³", "nominal_atomic_percent": {"C": 8.0, "H": 25.0, "Si": 67.0}, "how_its_cells_were_made": "Learned potentials (NEPs) cooled 6 melts of about 120 atoms (starting temperature 2100 to 3100 K) at 4.7 to 98 K/ps, at the stated density. Of several coolings of each, the amorphous one of lowest energy was annealed by the learned potential PET-MAD. The amorphous ones were 6 from NEP89. VASP, in r²SCAN+rVV10 without spin, then relaxed each glass's atoms at 0 K. Springs hindered gas molecules from forming while it was hot. The density is an input. So fast a quench leaves far more dangling bonds than a real film has, and the composition may really crystallise or unmix.", "caution": "Some of these results are doubtful; see the notes after them.", "remarks": ["Some of these results are doubtful; see the notes after them."], "cell": "Number 2 of 6. One cell's values scatter about the glass's.", "atoms_in_the_cell": {"C": 9, "H": 30, "Si": 80}, "structure": {"method": "A learned potential's quench, last relaxed in r²SCAN+rVV10 by our DFT code.", "cubic_cell_side_angstrom": 12.136, "positions_angstrom": {"C": [[0.08, 2.08, 4.42], [7.58, 4.21, 0.21], [1.57, 3.47, 6.93], [9.88, 1.8, 1.89], [4.67, 3.13, 9.12], [6.99, 2.39, 3.96], [7.24, 4.49, 6.22], [3.18, 2.86, 4.24], [5.76, 4.1, 9.54]], "H": [[3.29, 3.48, 3.34], [5.73, 4.25, 2.25], [5.83, 2.51, 1.63], [9.5, 2.18, 4.81], [5.5, 4.59, 10.48], [2.17, 2.69, 7.41], [4.53, 2.37, 9.88], [5.93, 2.61, 4.06], [4.47, 4.66, 6.88], [8.47, 3.93, 0.77], [5.65, 1.58, 6.53], [7.47, 5.21, 7.01], [8.17, 4.05, 5.87], [7.89, 4.81, 11.49], [4.92, 2.62, 8.18], [7.09, 3.31, 11.99], [3.72, 3.64, 8.98], [7.4, 2.15, 4.93], [3.64, 1.24, 6.1], [8.13, 3.1, 7.98], [3.35, 1.82, 3.96], [6.72, 3.6, 9.68], [2.16, 4.39, 7.03], [9.13, 2.52, 2.24], [6.75, 5.0, 5.39], [7.13, 1.55, 3.29], [6.59, 3.71, 6.61], [7.5, 3.27, 3.57], [5.92, 4.88, 8.8], [3.96, 3.16, 4.94]], "Si": [[2.8, 4.83, 0.7], [11.61, 2.43, 2.62], [7.04, 10.64, 11.97], [6.89, 8.33, 0.08], [9.19, 10.11, 7.39], [0.83, 0.39, 4.81], [4.08, 9.96, 1.33], [1.96, 5.63, 10.77], [10.95, 5.65, 7.51], [1.03, 5.42, 4.5], [5.3, 11.65, 2.42], [10.95, 1.73, 7.72], [8.32, 0.12, 6.76], [10.76, 2.56, 5.5], [0.62, 3.86, 10.29], [0.64, 7.8, 1.42], [3.32, 6.72, 9.21], [3.26, 10.39, 5.62], [7.46, 6.37, 3.06], [5.88, 7.66, 6.95], [6.0, 0.52, 11.33], [11.25, 4.64, 1.91], [11.15, 10.82, 1.98], [10.3, 9.56, 10.85], [8.67, 11.07, 10.44], [12.01, 0.87, 11.5], [9.68, 5.7, 3.53], [2.54, 0.32, 6.45], [7.38, 8.68, 2.67], [5.24, 11.02, 4.66], [2.14, 8.5, 8.27], [5.25, 7.08, 3.96], [9.43, 0.1, 2.54], [11.28, 11.44, 7.88], [0.44, 7.32, 11.26], [7.53, 10.98, 2.04], [11.53, 10.94, 5.63], [6.36, 8.94, 4.96], [1.07, 1.33, 1.33], [9.26, 8.01, 0.18], [1.08, 10.55, 8.93], [3.83, 9.64, 11.15], [11.92, 10.77, 11.94], [4.16, 9.21, 7.34], [0.05, 3.68, 8.07], [10.65, 8.58, 2.01], [4.66, 6.26, 0.4], [8.75, 1.82, 8.38], [2.06, 9.45, 2.31], [4.97, 1.44, 1.09], [10.51, 8.64, 8.72], [8.25, 1.2, 10.59], [7.43, 9.89, 8.91], [6.47, 5.17, 1.34], [0.09, 7.69, 7.43], [12.09, 8.67, 5.31], [2.92, 2.43, 0.42], [2.42, 0.32, 8.85], [5.47, 10.9, 8.21], [1.49, 3.24, 5.01], [4.33, 11.67, 10.01], [5.19, 8.03, 1.83], [7.01, 7.6, 9.03], [2.14, 8.71, 4.51], [5.09, 7.56, 10.59], [9.27, 6.65, 8.94], [10.21, 7.9, 4.14], [3.03, 6.59, 5.01], [9.45, 11.61, 4.79], [8.7, 9.4, 5.16], [6.05, 0.15, 6.42], [10.89, 4.17, 11.74], [4.12, 6.11, 7.02], [1.12, 11.55, 2.69], [1.14, 5.69, 2.2], [10.01, 1.98, 12.08], [10.89, 4.92, 5.33], [10.33, 6.36, 11.04], [1.42, 9.46, 10.94], [1.74, 1.86, 10.52]]}}, "density": {"method": "It's an input.", "g_per_cm3": 2.22}, "pressure": {"method": "The static pressure at that density, in r²SCAN+rVV10 by our DFT code.", "known_error": "It was within 1.5 GPa of VASP's in 19 films. It depends on the quench, and isn't a prediction of a deposited film's stress.", "gpa": 2.6}, "thermal_conductivity": {"method": "Calculated by the harmonic theory of Allen and Feldman, in r²SCAN+rVV10 without spin, by our plane-wave PAW DFT code. That relaxed the cell's atoms again at its volume, to 0.003 eV/Å, and found its force constants by perturbation theory, at 500 eV and the k-point (¼, ¼, ¼). They were interpolated to 4×4×4 wavevectors. The long-ranged forces of the Born charges are left out in this cell, where the filled and empty levels at that k-point, which may be a defect's, lie within 0.5 eV, and the levels there are smeared by 0.05 eV. A mode's diffusivity sums its couplings to the others by the heat flux, and we gave that sum's delta function a Gaussian's standard deviation of 1.1 meV, which is four spacings of the lower half of the modes. The modes have Bose–Einstein statistics, and the structure is frozen at every temperature. Anharmonicity, the long free paths of sound waves, any electrons' heat and a film's interfaces are left out.", "known_error": "It failed its check, and can read far too low. For 17 films of silicon nitride, silicon and carbon at room temperature, it gave a median 0.7 of the measured value, and 0.4 to 1.0 for eight in ten. It told them apart no better than one constant does. Hydrogenated silicon came out at a third of the measured value, and a bulk diamond-like carbon at under a tenth. Three carbon films read 0.8 to 1.5 at room temperature, and 0.4 to 0.9 at 100 K.", "cautions": ["Some of these results are doubtful; see the notes after them."], "at_300_k_w_per_m_k": 0.646, "along_x_y_and_z_at_300_k_w_per_m_k": [0.647, 0.614, 0.676], "by_temperature_w_per_m_k": {"100 K": 0.394, "150 K": 0.512, "200 K": 0.58, "250 K": 0.62, "300 K": 0.646, "400 K": 0.674, "500 K": 0.688, "600 K": 0.697}, "notes_on_the_results": {"cautions": ["In this cell, halving or doubling the Gaussian changes the value at 100 K by 15%."]}}, "notes_on_the_results": {"caution": ["Some or all of this glass's cells have partly unmixed, into domains about as wide as a cell. So the values can depend on the cell's size, and needn't be a uniform glass's."], "remarks": ["The cells together hold free molecules, which a real film might lose: 1 C2H6, 7 CH4."]}, "run_times": ["r²SCAN+rVV10 relaxation, perturbation theory and Allen–Feldman sums in our DFT code (119 atoms): 1,308 s on 16 vCPUs (AMD EPYC)."]}